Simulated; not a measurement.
{"material": "A free film of polar orthorhombic (Pca2₁) HfO2 with (110) faces, 8 layers of cations thick, at its crystal's own lattice, with 5 × (H2O taken up) on each face of the cell", "series": ["A free film of polar orthorhombic (Pca2₁) HfO2 with (110) faces, 8 layers of cations thick, at its crystal's own lattice, with both faces ended alike. What changes is the ending.", "A free film of HfO2 with faces that come from the fluorite cube's {110}, 8 layers of cations thick, at its crystal's own lattice, with 5 × (H2O taken up) on each face of the cell. What changes is the phase and its face.", "A free film of polar orthorhombic (Pca2₁) HfO2 with (110) faces, 8 layers of cations thick, at its crystal's own lattice, with n × (H2O taken up) on each face of the cell. What changes is the number n.", "A free film of a compound in the phase polar orthorhombic (Pca2₁) with (110) faces, 8 layers of cations thick, at its crystal's own lattice, with 5 × (H2O taken up) on each face of the cell. What changes is the compound."], "method": "Plane-wave PAW DFT in VASP 6.6.1, with static nuclei and a 600 eV cutoff, on a neutral periodic film of Hf16O42H20 with 14 Å of vacuum and a dipole correction. It was cut from the crystal's r²SCAN+rVV10 structure (indexed on a cell of 5.225, 5.015 and 5.038 Å at 90.0°, 90.0° and 90.0°), with a face of 5.038 × 7.242 Å at 90.0°. Energies are on a 2×1 k-mesh that is shifted off Γ. Levels are on a 2×2 one with Γ, which can miss a band's edge, and so are HSE06's energies, as differences from r²SCAN+rVV10's. One-shot HSE06 is HSE06's energy and levels on r²SCAN+rVV10's orbitals, without self-consistency. There is no vibrational energy, substrate or electrode. The learned potential PET-MAD, with an electrostatic term of ours, relaxed 1860 arrangements of a face on 3 cuts of the crystal, with the inside held, and then 80 whole films. It also relaxed 1 start made from the forms that like films take at another thickness or strain, in a smaller cell or in a like compound. With steps from PET-MAD, r²SCAN+rVV10 relaxed 6 structures, and this is the lowest that keeps the phase. The others ended +0.00, +0.02, +0.12, +0.12 and +0.13 eV from it. No larger cell was searched, and no other phase unless this film or a like one fell into it. Every atom was free, with no symmetry. The other functionals' values are single points on that structure and on its crystal's. By our own marks, a film keeps its phase if at most a twentieth of its middle layers' bonds break, as few are new, and as vectors they lie within 0.35 Å of the crystal's on average. A bond that moves by over 1.2 Å counts as broken.", "known_errors": ["r²SCAN+rVV10's adsorption energies of water, with no vibrations, against 10 heats measured on oxides' powders: 39% off on average (our mark is 25%), and 10 are too large in size; the changes between them are 59% off (mark 50%), and 26 of 33 go the right way. This missed our marks.", "r²SCAN+rVV10's adsorption energies of water and ammonia, with no vibrations, against 6 from thermal desorption off single faces of TiO2 and MgO: 24% off on average (our mark is 25%), and 5 are too large in size; the changes between them are 40% off (mark 50%), and 6 of 6 go the right way. This met our marks.", "r²SCAN+rVV10's surface energies with water, against 7 measured on powders: 62% off on average (our mark is 25%), and 0 are too large in size; the changes between them are 92% off (mark 50%), and 13 of 17 go the right way. This missed our marks.", "The crystals' ionisation energies in HSE06, one-shot or self-consistent, against 9 from photoemission on oxides and GaN: 7% off on average (our mark is 10%), and 3 are too large in size; the changes between them are 71% off (mark 50%), and 24 of 27 go the right way. This missed our marks.", "A search with twice the effort, from another seed, found a lower form, by over 0.02 J/m², in 3 of 34 films with an ending or moved ions that keep their phase. The largest gain was 0.09 J/m², or 8% of their mean surface energy.", "The records give the forms so found, but a film with no such start may have missed as much.", "With hydrogen on the faces, the levels depend on which of several nearly tied arrangements is lowest. In 33 of our first 94 watered films with several forms, those within 0.1 eV of each other differed by over 0.5 eV in the vacuum's step, and by up to 1.9 eV, or 30% of an ionisation energy.", "In PBEsol, Quantum ESPRESSO's energies for each area differ from VASP's by 1.1% on average, in 82 of our bare films.", "On average over the 348 of our bare HfO2 films that had both, one-shot HSE06 differs from self-consistent HSE06 by 0.3% in the energy for each area, +0.05 eV (+0.6%) in the ionisation energy and +0.13 eV (+2.5%) in the gap.", "Another code, our DFT code, with its own PAW files, puts the polar, antipolar and tetragonal crystals' r²SCAN+rVV10 energies over the monoclinic's within 2.1 meV per cation of VASP's, and within 3.5%."], "doubts": ["Some of these results are doubtful; see the notes after them."], "thickness_at_the_crystal's_density_nm": 1.45, "r²SCAN+rVV10_phase": "Of the 78 bonds that its middle has as cut, it has broken 0, and it has made 0 new. As vectors they lie 0.04 Å from the crystal's. The coordination there is 6.8. So it keeps its phase.", "energies": {"about": "The film's energy over that of its crystal and the gases, for the area of its two faces, so it's their mean. The cell takes up 10 H2O, as free molecules at 0 K.", "surface_energy_J_per_m2": {"r²SCAN+rVV10": -0.952, "r²SCAN": -0.902, "PBEsol": -1.006, "LDA": -1.608, "one-shot HSE06": -0.677}, "the_compound's_usual_phase": "monoclinic (P2₁/c)", "the_film's_energy_over_that_phase's_crystal_and_the_gases_meV_per_cation": {"r²SCAN+rVV10": -226.1, "r²SCAN": -195.0, "PBEsol": -226.5, "LDA": -409.1, "one-shot HSE06": -120.8}, "its_own_crystal's_part_of_that_meV_per_cation": {"r²SCAN+rVV10": 44.8, "r²SCAN": 61.7, "PBEsol": 60.0, "LDA": 48.6, "one-shot HSE06": 71.9}, "coverage": "13.70 × (H2O taken up) per nm²", "energy_of_the_change_from_the_bare_film_eV": {"for": "each (H2O taken up)", "r²SCAN+rVV10": -1.378, "r²SCAN": -1.241, "PBEsol": -1.225, "LDA": -1.585, "one-shot HSE06": -1.07, "methods_agree_on_the_sign": "yes"}}, "r²SCAN+rVV10_stress": {"about": "The film's stress beyond its crystal's, as the mean of its two faces. It's positive where a face would shrink, and x is along the cell's first axis.", "surface_stress_N_per_m": {"xx": -1.22, "yy": -1.22, "xy": -0.02}}, "r²SCAN+rVV10_polarisation": {"cations'_mean_shift_against_the_anions_along_x_y_and_the_normal_A": {"in_the_crystal": [-0.287, 0.0, 0.0], "in_the_film's_middle": [-0.279, -0.001, 0.0]}, "about_that_shift": "The film's is the crystal's, plus the mean change in each middle cation's offset from the centre of the 8 anions that are its nearest in the unstrained crystal.", "that_shift_in_the_middle_along_the_crystal's_as_percent_of_it": 97}, "levels_eV": {"the_top's_vacuum_over_the_bottom's": {"r²SCAN+rVV10": 0.2, "r²SCAN": 0.2, "PBEsol": 0.21, "LDA": 0.22}, "about_the_edges": "Against the vacuum beside each face. The film's own edges are its last filled and first empty levels, wherever in the film they lie. The crystal's edges are those of the bulk, placed by the mean potential at the middle layers' cations, so they leave out surface states and confinement.", "the_film's_own_edges": {"r²SCAN+rVV10": {"top": {"ionisation_energy": 5.96, "electron_affinity": 0.89}, "bottom": {"ionisation_energy": 5.77, "electron_affinity": 0.69}, "gap": 5.07}, "one-shot HSE06": {"top": {"ionisation_energy": 6.72, "electron_affinity": 0.82}, "bottom": {"ionisation_energy": 6.52, "electron_affinity": 0.62}, "gap": 5.9}}, "the_crystal's_edges": {"r²SCAN+rVV10": {"top": {"ionisation_energy": 5.92, "electron_affinity": 0.91}, "bottom": {"ionisation_energy": 5.72, "electron_affinity": 0.72}, "gap": 5.01}, "one-shot HSE06": {"top": {"ionisation_energy": 6.67, "electron_affinity": 0.4}, "bottom": {"ionisation_energy": 6.48, "electron_affinity": 0.21}, "gap": 6.27}}, "change_in_the_crystal's_ionisation_energy_from_the_bare_film_as_the_faces'_mean": {"r²SCAN+rVV10": -0.42, "one-shot HSE06": -0.41, "methods_agree_on_the_sign": "yes"}}, "r²SCAN+rVV10_structure": {"about": "Coordinations are Hoppe's effective ones, with their weighted bond lengths. An anion's charge is Bader's, with its hydrogens'. A face's anions are those down to 1.2 Å under its outer layer of cations.", "space_group_within_0.05_A": "P1", "its_cut_leaves_two_like_faces": true, "the_crystal": {"coordination": 6.8, "bond_A": 2.131, "bader_charge_e": 2.66, "anions": ["4 O on 3 cations at 2.10 Å, -1.32 e", "4 O on 4 cations at 2.17 Å, -1.34 e"]}, "layers_of_cations_from_the_top": {"coordination": [6.8, 6.6, 6.8, 6.8, 6.8, 6.8, 6.6, 6.8], "bond_A": [2.126, 2.121, 2.13, 2.129, 2.128, 2.129, 2.121, 2.125], "bader_charge_e": [2.68, 2.66, 2.66, 2.66, 2.66, 2.66, 2.66, 2.68]}, "spacings_between_them_A": [1.583, 2.029, 1.59, 2.034, 1.591, 2.026, 1.602], "their_changes_from_the_crystal's_percent": [0.8, -0.9, 1.3, -0.7, 1.3, -1.0, 2.0], "each_face's_anions_and_any_foreign_ones_inside": {"top": ["3 O on 3 cations at 2.08 Å, -1.31 e", "2 OH on 1 cation at 2.11 Å, -0.68 e", "1 OH on 2 cations at 2.17 Å, -0.69 e", "1 OH on 3 cations at 2.24 Å, -0.68 e", "2 OH2 on 0 cations, -0.01 e", "1 OH2 on 1 cation at 2.21 Å, -0.00 e"], "bottom": ["3 O on 3 cations at 2.08 Å, -1.31 e", "2 OH on 1 cation at 2.12 Å, -0.68 e", "1 OH on 2 cations at 2.17 Å, -0.69 e", "1 OH on 3 cations at 2.23 Å, -0.68 e", "2 OH2 on 0 cations, -0.01 e", "1 OH2 on 1 cation at 2.19 Å, -0.01 e"]}, "cell_A": [[5.038, 0.0, 0.0], [0.0, 7.242, 0.0], [0.0, 0.0, 35.5]], "fractional_positions": {"H": "0.9776 0.1499 0.8026; 0.1543 0.3762 0.7638; 0.8807 0.1725 0.7608; 0.1266 0.5816 0.7494; 0.9420 0.8655 0.7487; 0.5253 0.2877 0.7422; 0.5404 0.9823 0.7309; 0.3082 0.8293 0.7275; 0.3803 0.5054 0.7115; 0.1275 0.0532 0.7054; 0.6306 0.1969 0.2992; 0.8680 0.7484 0.2952; 0.8046 0.4366 0.2765; 0.0668 0.9153 0.2606; 0.5468 0.8712 0.2583; 0.4531 0.3775 0.2548; 0.0670 0.3723 0.2527; 0.6397 0.6724 0.2526; 0.2451 0.1290 0.2397; 0.2114 0.2040 0.1974", "O": "0.0411 0.1512 0.7771; 0.2544 0.4857 0.7560; 0.6572 0.2102 0.7303; 0.5100 0.8478 0.7278; 0.0152 0.8114 0.7262; 0.4873 0.5197 0.6882; 0.1244 0.1477 0.6860; 0.9728 0.5097 0.6767; 0.6240 0.0096 0.6610; 0.1122 0.8085 0.6499; 0.5005 0.3067 0.6269; 0.6013 0.6838 0.6257; 0.0032 0.2749 0.6236; 0.5007 0.0051 0.5841; 0.1022 0.6076 0.5835; 0.0009 0.9837 0.5805; 0.6070 0.4873 0.5595; 0.1092 0.2810 0.5466; 0.4968 0.7812 0.5254; 0.6100 0.1583 0.5228; 0.9966 0.7633 0.5218; 0.4965 0.4832 0.4824; 0.1101 0.0883 0.4811; 0.9967 0.4654 0.4787; 0.6098 0.9655 0.4574; 0.1057 0.7592 0.4444; 0.5019 0.2633 0.4236; 0.6007 0.6397 0.4208; 0.0024 0.2421 0.4197; 0.5038 0.9744 0.3802; 0.0998 0.5598 0.3783; 0.0031 0.9424 0.3774; 0.6101 0.4383 0.3543; 0.1176 0.2380 0.3399; 0.4725 0.7363 0.3281; 0.6298 0.0981 0.3179; 0.9826 0.7336 0.3175; 0.5204 0.4230 0.2786; 0.0086 0.4504 0.2737; 0.2178 0.9831 0.2704; 0.7042 0.7986 0.2516; 0.2530 0.2420 0.2226", "Hf": "0.7570 0.7561 0.6799; 0.7486 0.2773 0.6746; 0.2430 0.5344 0.6344; 0.2586 0.0478 0.6308; 0.7513 0.2390 0.5770; 0.7453 0.7552 0.5739; 0.2474 0.0122 0.5324; 0.2471 0.5292 0.5289; 0.7470 0.7172 0.4752; 0.7474 0.2343 0.4716; 0.2455 0.4912 0.4302; 0.2516 0.0077 0.4270; 0.7604 0.1999 0.3729; 0.7443 0.7135 0.3701; 0.2521 0.9714 0.3291; 0.2571 0.4937 0.3236"}}, "notes_on_the_results": {"doubts": ["Some of its molecules are on no cation, and can turn at little cost, so its levels and the vacuum's step are those of just one of many nearly tied arrangements."]}, "run_times": ["a crystal's r²SCAN+rVV10 relaxation in VASP, with steps from PET-MAD (12 atoms): 430 s on 8 vCPUs (AMD EPYC).", "a search of the faces with the learned potential PET-MAD, 8 runs (48 to 78 atoms): 126 to 1,062 s each on 16 vCPUs (AMD EPYC, Intel Xeon).", "a film's r²SCAN+rVV10 relaxation in VASP, with steps from PET-MAD, 7 runs (48 to 78 atoms): 416 to 1,410 s each on 16 vCPUs (AMD EPYC, Intel Xeon).", "relaxations with the learned potential PET-MAD, 8 runs (48 to 78 atoms): 26 to 82 s each on 8 vCPUs (AMD EPYC, Intel Xeon).", "a film's single points in VASP, in r²SCAN+rVV10, r²SCAN, PBEsol and the LDA, with Bader's charges by critic2, 2 runs (48 to 78 atoms): 598 to 933 s each on 16 vCPUs (AMD EPYC).", "a film's one-shot HSE06 single point in VASP, after one in r²SCAN+rVV10, 2 runs (48 to 78 atoms): 619 to 1,201 s each on 16 vCPUs (AMD EPYC, Intel Xeon).", "a crystal's single points in VASP, in r²SCAN+rVV10, r²SCAN, PBEsol and the LDA, with Bader's charges by critic2, 2 runs (12 atoms): 138 to 257 s each on 8 vCPUs (AMD EPYC, Intel Xeon).", "a crystal's one-shot HSE06 single point in VASP, after one in r²SCAN+rVV10, 3 runs (12 atoms): 124 to 135 s each on 8 vCPUs (AMD EPYC, Intel Xeon).", "a crystal's r²SCAN+rVV10 relaxation in VASP, with steps from PET-MAD (12 atoms): 473 s on 16 vCPUs (AMD EPYC).", "a crystal's single points in VASP, in r²SCAN+rVV10, r²SCAN, PBEsol and the LDA, with Bader's charges by critic2 (12 atoms): 176 s on 16 vCPUs (AMD EPYC).", "a film's HSE06 single point in VASP, after one in r²SCAN+rVV10 (48 atoms): 3,309 s on 32 vCPUs (Intel Xeon).", "a crystal's HSE06 single point in VASP, after one in r²SCAN+rVV10 (12 atoms): 1,012 s on 32 vCPUs (AMD EPYC).", "a molecule's r²SCAN+rVV10 relaxation in VASP, and its single points in the other functionals (3 atoms): 457 s on 16 vCPUs (AMD EPYC)."]}